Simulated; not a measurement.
{"formula": "In2S3", "space_group": "I4_1/amd", "property": "point defect", "of": {"defect": "Mg on In's site", "site": ["In", "8e", 0, 0.25, 0.2045]}, "method": {"name": "r²SCAN supercell at one k-point, searched from several starting structures in PBEsol, corrected for its size, and set against HSE06's band edges", "program": "VASP 6.6.1, with our DFT code for the band edges and the permittivity, and pydefect 0.10.1 for the correction", "known_error": "Twenty-four acceptors' levels were 0.26 eV from measured ones on average, and mostly too deep, and localised holes were up to 0.8 eV too deep; formation energies were 0.5 eV off for Schottky and Frenkel pairs, nearly all in halides, and a like calculation of neutral oxygen vacancies was 0.8 eV off."}, "notes": ["The remaining notes are on the crystal's structure and ground state.", "The gap in r²SCAN is typically 20 to 30% too narrow, by our tests."], "caution": "Some of these results are doubtful; see the notes after them.", "structure": {"origin_choice": 2, "cell": {"a": 7.678, "c": 32.653}, "sites": [["In", "8c", 0, 0, 0], ["In", "8e", 0, 0.25, 0.2045], ["In", "16h", 0, 0.018, 0.6679], ["S", "16h", 0, 0.0066, 0.7493], ["S", "16h", 0, 0.0118, 0.0778], ["S", "16h", 0, 0.0217, 0.4129]], "relaxed_in": "r²SCAN", "starting_structure": "a measured one from the Crystallography Open Database"}, "values": {"host_band_gap_eV": 1.87, "stable_charges": null, "transition_levels": [{"charges": "+2/+1", "above_valence_band_eV": null, "below_conduction_band_eV": null}, {"charges": "+1/0", "above_valence_band_eV": null, "below_conduction_band_eV": null}, {"charges": "0/-1", "above_valence_band_eV": 0.53, "below_conduction_band_eV": 1.33, "kind": "hole localised at the defect"}], "formation_energy_with_fermi_level_at_valence_band_top_eV": {"+2": 0.69, "+1": null, "0": 1.02, "-1": 1.55}, "formation_energy_with_fermi_level_in_mid_gap_eV": 0.62, "growth_for_these_energies": {"favours_the_defect": "most", "chemical_potentials_from_elements_at_0_K_eV": {"Mg": -3.49, "In": -1.92}, "in_equilibrium_with": ["elemental S", "solid MgIn₂S₄ from the Materials Project"]}, "unpaired_electrons": {"+2": 1, "+1": 0, "0": 1, "-1": 0}, "capture_of_a_carrier": {"charge_before": 0, "captures": "electron", "zero_phonon_line_eV": 1.33, "relaxation_energy_eV": 0.79, "mean_phonon_energy_meV": 25, "huang_rhys_factor": 31.0, "classical_barrier_to_nonradiative_capture_eV": 0.1, "emission_peak_if_radiative_eV": 0.55, "emission_width_at_300_K_eV": 0.49}}, "ground_state": {"method": "r²SCAN", "program": "our DFT code", "energy_above_hull_meV_per_atom": 0, "magnetic_order": "none"}, "notes_on_the_results": {"notes": ["Charges from +3 to −1 were calculated, in a supercell of 80 atoms whose images lie 10.9 Å apart. There, at one mean-value k-point, away from Γ, VASP relaxed 18 defect structures with PBEsol, and then, with r²SCAN, the best at each charge that the defect held. A relaxation stops, often at its first step in the second functional, once it is predicted to gain under 4 meV more in the first or 8 meV in the second, and that gain is counted. One that runs out of steps may have up to 50 meV left. The size correction (after Kumagai and Oba) uses a static permittivity of 12.2 to 12.8 by axis. Of three sites it is on the one that is lowest at a charge of −1, by 0.29 and 0.34 eV in PBEsol. Its other charges were started only there, and on another site its levels may differ.", "Aligned by the mean electrostatic potential, HSE06's valence-band top lies 0.39 eV below r²SCAN's, and its conduction-band bottom 0.08 eV above r²SCAN's, whose gap is 1.40 eV with the supercell's settings. Unless it is said below, a deep level stays put while those edges move, so its depth changes by that edge's shift.", "The charges' crossing (+2/−1) lies 0.29 eV above the valence-band top. At the level (0/−1) the hole is localised on a pair of S that were 3.65 Å apart. Its energy is taken from the orbital that it empties, in the distorted cell with that orbital filled, since r²SCAN would spread it out, and moves with the valence-band top from r²SCAN to HSE06.", "At a charge of −1, it has 4 S at 2.47 Å, where In had 4 S at 2.49 Å. At a charge of +2, with one unpaired electron and 89% of the atoms' spin on two S, it has 4 S at 2.34 to 2.51 Å, where In had 4 S at 2.49 Å, and lies 0.7 Å off the site, and 2 S atoms have moved 1.0 Å towards the defect's site, and two S have formed a bond of 1.99 Å. At a charge of 0 the defect has the localised hole. It is shared by two S, which close from 3.65 to 3.24 Å and hold 43% of its orbital each.", "At a charge of 0 the defect can capture an electron from the conduction-band bottom, which frees 1.33 eV. The atoms then move, by 4.5 amu^½ Å in mass-weighted distance, and give 0.79 eV to phonons, so the emission peaks at 0.55 eV. Of that relaxation, 0.12 eV is the correction for the cell's size, mostly for the ions' polarisation beyond it. The motion and its forces are only those within the cell. By the forces that set off that motion, the phonons' mean energy is 25 meV, and so the Huang–Rhys factor is 31. That makes the band 0.33 eV wide at half its height in the cold, and 0.49 eV at 300 K. The two states' parabolas cross 0.10 eV up, which is the classical barrier to capture without light. Any error in HSE06's gap passes into these energies. Stiff modes rule the phonons' mean energy, so the Huang–Rhys factor is a lower bound. In our tests in GaN, this method's emission peaks were 0.15 to 0.9 eV too low.", "The closed shell at a charge of +1 came out unstable beside a stable open one, from whose structure it wasn't started. So a lower form or spin of it may have been missed, and its energy and levels aren't settled. By this method a hole also traps itself in the perfect crystal, by 0.33 eV, so no more than the rest of its depth binds it to the defect.", "These numbers aren't settled, and are only for information. The charges that came out stable are +2, 0 and −1. With the Fermi level at the valence-band top, the formation energy came out at 1.16 eV at a charge of +1. Counted from the valence-band top, the runs put the level (+2/0) at 0.17 eV.", "With the Fermi level less than 0.32 eV below the conduction-band bottom its energy is below zero, so it would form until it had pushed the Fermi level back.", "Its structure at a charge of +1 isn't described here, and may differ by bonds that are broken or made. Only the nearest neighbours are listed, so longer bonds may be left out."]}, "run_times": {"this_property": ["Our DFT code, r²SCAN single point (40 atoms, 9 k-points): 25 s on 4 vCPUs (Intel Xeon Platinum 8259CL).", "Our DFT code, HSE06 single point with band energies (40 atoms, 9 k-points, bands at 1 k-point): 75 s on 32 vCPUs (AMD EPYC).", "Our DFT code, r²SCAN single point with band energies (40 atoms, 25 k-points, bands at 4 k-points): 55 s on 4 vCPUs (Intel Xeon Platinum 8259CL).", "Our DFT code, r²SCAN DFPT Γ-point phonons, permittivity and Born charges with their ground state (40 atoms, 25 k-points, further k-points of its own for the field's response): 10 s on one H100 GPU.", "pydefect, finite-size charge corrections, 23 runs: 2 to 4 s each on 4 vCPUs (AMD EPYC), summing to 73 s.", "Its runs, timed or not, include those on the perfect crystal, and any on an element, but not those behind its hull of competing phases."]}}